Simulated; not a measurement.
{"material": "amorphous Tb₀.₇Zr₀.₃O₁.₆₅ on GaAs", "family": "amorphous insulators on silicon, germanium and other cubic channels", "design": {"channel": "GaAs", "host": "Tb", "guest": "Zr", "share": 0.3, "nitrogen": 0}, "what": "one periodic stack of amorphous Tb₀.₇Zr₀.₃O₁.₆₅ and GaAs(001), with two interfaces", "formula": "Ga48Tb32Zr14As40O88", "method": "A stack is periodic, with two abrupt interfaces on GaAs(001), and has no native oxide, interlayer, hydrogen or fixed charge. Both of the channel's faces end in Ga. The insulator has just enough extra anions to take the electrons of the faces' cut bonds. The insulator was melted and quenched between the faces by the learned potential PET-MAD, with every mass set to 25 u, under restraints that keep the channel whole, its back bonds free of anions, the anions apart and the film unpolarised. Then r²SCAN relaxed it for up to about eight steps at one k-point, with the channel's inner planes held, and lined up the two sides by the potentials at their atoms. The insulator's edges are medians over 6 cells of the glass alone, which PET-MAD quenched and r²SCAN relaxed. They are from PBE0 with 1/ε∞ of exact exchange, in one snapshot of PET-MAD's zero-point and 300 K vibrations. The channel's edges are HSE06's at r²SCAN's lattice, with the valence edge raised as spin–orbit coupling raises r²SCAN's. The code is our DFT code, but for the channel's lattice and spin–orbit shift and the glass's ε∞, which are VASP's.", "check_against_measurements": {"summary": "This method failed its check, against internal photoemission from one group on 12 channels and photoemission from seven groups on silicon. Between channels, a change in the insulator's conduction edge over the channel's valence edge was 0.68 eV off (root mean square), where 0.5 was allowed and predicting no change gives 0.70. A change of insulator was 0.69 eV off for electrons, against 0.64, and 0.87 for holes, against 0.92. Without silica, both were about twice as far off as predicting no change. Against internal photoemission, the conduction edges of insulators other than silica lay 0.5 eV too low on silicon, on average, and 0.5 eV too high on germanium. Barriers for holes were 0.7 eV too high on average, and Al₂O₃'s and HfO₂'s on silicon 0.9 to 2.3 eV too high. Nine of the alloy channels weren't compared, SiGe among them. The channel's gap, which the barrier for electrons subtracts, is unchecked, as are the density, the permittivity and the bonds.", "properties": {}}, "known_limit": "Where our DFT code holds a lanthanide's 4f shell in the core, it uses pslibrary's PAW files with an added f projector. That projector was set by agreement with VASP, so a repeat in VASP isn't wholly independent.", "caveats": ["The potential feels no long-range field, and it sets where the ions near the interface end up, and so the interface's dipole. Melting eight pairs again in r²SCAN moved their mean barriers by up to 0.7 eV, and the standard errors leave that out.", "A stack has a gap if r²SCAN gives it over 0.3 eV at its one k-point. The others are averaged in, and the mean is unsound if they are the majority.", "The learned potential treated Tb as Y. DFT has Tb with its 4f shell in the core, so the edges leave out any 4f levels.", "By our own rule, a cell is partly crystallised if its cations' strongest Bragg peak is over half a perfect crystal's. Glassy ones have 0.15 to 0.4 of it, and some lie between.", "The hybrid's gaps of these glasses can miss those of real films by about 2 eV either way. Silica's is 9.9 eV against a measured 8.9 (Afanas'ev and Stesmans, 2000)."], "this_stack": {"electron_barrier_ev": 1.98, "hole_barrier_ev": 2.498, "r2scan_gap_at_one_k_point_ev": 1.836}, "mean_of_all_stacks": {"electron_barrier_ev": 1.912, "hole_barrier_ev": 2.565, "percent_with_a_gap": 100.0}, "partly_crystallised": false, "strongest_bragg_peak_of_the_cations": 0.207, "mean_atom_of_the_channel_faces": {"bonds_to_insulator_anions": 2.0, "bonds_to_insulator_cations": 0.0, "bonds_along_the_face": 0.0, "share_with_under_four_bonds": 0.0}, "largest_force_left_ev_angstrom": 0.036, "quench_ps": 13.8, "structure_from_learned_potential": {"lattice_angstrom": [[11.336, 0.0, 0.0], [0.0, 11.336, 0.0], [0.0, 0.0, 31.376]], "sites_fractional": [["Ga", 0.0115, 0.9875, 0.4485], ["Ga", 0.2649, 0.299, 0.4474], ["Ga", 0.9945, 0.482, 0.4446], ["Ga", 0.2794, 0.7732, 0.4494], ["Ga", 0.4822, 0.9876, 0.4603], ["Ga", 0.7976, 0.2512, 0.4518], ["Ga", 0.4956, 0.4948, 0.459], ["Ga", 0.8032, 0.7754, 0.4523], ["As", 0.1313, 0.3838, 0.3981], ["As", 0.3727, 0.1272, 0.412], ["As", 0.1377, 0.8724, 0.4037], ["As", 0.3844, 0.6223, 0.4078], ["As", 0.6372, 0.3725, 0.4152], ["As", 0.8877, 0.115, 0.4033], ["As", 0.6347, 0.8805, 0.4148], ["As", 0.88, 0.6252, 0.4033], ["Ga", 0.0027, 0.2491, 0.3591], ["Ga", 0.2558, 0.0069, 0.3611], ["Ga", 0.0045, 0.7495, 0.3597], ["Ga", 0.2605, 0.5112, 0.3588], ["Ga", 0.505, 0.2498, 0.3657], ["Ga", 0.7477, 0.9972, 0.3622], ["Ga", 0.5086, 0.7539, 0.3646], ["Ga", 0.748, 0.4986, 0.3624], ["As", 0.125, 0.125, 0.3161], ["As", 0.375, 0.375, 0.3161], ["As", 0.125, 0.625, 0.3161], ["As", 0.375, 0.875, 0.3161], ["As", 0.625, 0.125, 0.3161], ["As", 0.875, 0.375, 0.3161], ["As", 0.625, 0.625, 0.3161], ["As", 0.875, 0.875, 0.3161], ["Ga", 0.0, 0.0, 0.271], ["Ga", 0.25, 0.25, 0.271], ["Ga", 0.0, 0.5, 0.271], ["Ga", 0.25, 0.75, 0.271], ["Ga", 0.5, 0.0, 0.271], ["Ga", 0.75, 0.25, 0.271], ["Ga", 0.5, 0.5, 0.271], ["Ga", 0.75, 0.75, 0.271], ["As", 0.125, 0.375, 0.2258], ["As", 0.375, 0.125, 0.2258], ["As", 0.125, 0.875, 0.2258], ["As", 0.375, 0.625, 0.2258], ["As", 0.625, 0.375, 0.2258], ["As", 0.875, 0.125, 0.2258], ["As", 0.625, 0.875, 0.2258], ["As", 0.875, 0.625, 0.2258], ["Ga", 0.0, 0.25, 0.1807], ["Ga", 0.25, 0.0, 0.1807], ["Ga", 0.0, 0.75, 0.1807], ["Ga", 0.25, 0.5, 0.1807], ["Ga", 0.5, 0.25, 0.1807], ["Ga", 0.75, 0.0, 0.1807], ["Ga", 0.5, 0.75, 0.1807], ["Ga", 0.75, 0.5, 0.1807], ["As", 0.125, 0.125, 0.1355], ["As", 0.375, 0.375, 0.1355], ["As", 0.125, 0.625, 0.1355], ["As", 0.375, 0.875, 0.1355], ["As", 0.625, 0.125, 0.1355], ["As", 0.875, 0.375, 0.1355], ["As", 0.625, 0.625, 0.1355], ["As", 0.875, 0.875, 0.1355], ["Ga", 0.0049, 0.997, 0.0881], ["Ga", 0.2508, 0.2495, 0.0939], ["Ga", 0.9945, 0.5054, 0.0884], ["Ga", 0.249, 0.7504, 0.0871], ["Ga", 0.5049, 0.9955, 0.089], ["Ga", 0.7511, 0.2528, 0.0894], ["Ga", 0.5004, 0.5033, 0.0899], ["Ga", 0.7427, 0.7594, 0.0872], ["As", 0.1299, 0.3709, 0.0482], ["As", 0.385, 0.1367, 0.0502], ["As", 0.1357, 0.8802, 0.0373], ["As", 0.3769, 0.6212, 0.04], ["As", 0.6378, 0.3973, 0.0433], ["As", 0.8785, 0.1276, 0.0446], ["As", 0.6269, 0.89, 0.0354], ["As", 0.8673, 0.6377, 0.0413], ["Ga", 0.022, 0.2399, 0.0015], ["Ga", 0.2457, 0.054, 0.0005], ["Ga", 0.9774, 0.773, 0.9944], ["Ga", 0.2844, 0.4464, 0.0026], ["Ga", 0.509, 0.2688, 0.0058], ["Ga", 0.7964, 0.0013, 0.9877], ["Ga", 0.5011, 0.7513, 0.9935], ["Ga", 0.7165, 0.5575, 0.9903], ["O", 0.1132, 0.12, 0.9757], ["O", 0.7865, 0.492, 0.9435], ["O", 0.518, 0.3267, 0.5573], ["O", 0.0228, 0.5385, 0.773], ["O", 0.7976, 0.5248, 0.711], ["O", 0.3518, 0.5342, 0.5586], ["O", 0.1911, 0.0442, 0.8796], ["Tb", 0.3927, 0.7148, 0.5347], ["Tb", 0.7824, 0.4699, 0.6405], ["O", 0.8418, 0.272, 0.7769], ["Tb", 0.5567, 0.7413, 0.8919], ["O", 0.1995, 0.496, 0.9577], ["Tb", 0.726, 0.1446, 0.6583], ["O", 0.3495, 0.8747, 0.576], ["O", 0.0806, 0.6335, 0.5807], ["O", 0.705, 0.3232, 0.6796], ["Tb", 0.1871, 0.4041, 0.7589], ["O", 0.751, 0.7903, 0.6893], ["O", 0.8194, 0.1053, 0.9429], ["Zr", 0.4817, 0.1764, 0.7499], ["Tb", 0.3771, 0.7382, 0.7866], ["Tb", 0.2922, 0.2618, 0.6455], ["Tb", 0.3861, 0.225, 0.5284], ["Tb", 0.1495, 0.5508, 0.6486], ["O", 0.5895, 0.1339, 0.802], ["O", 0.194, 0.284, 0.5028], ["O", 0.7937, 0.6775, 0.6091], ["Zr", 0.9574, 0.347, 0.8254], ["O", 0.4034, 0.8528, 0.4771], ["O", 0.5022, 0.6299, 0.7473], ["O", 0.1813, 0.3871, 0.6067], ["O", 0.0322, 0.6904, 0.6769], ["O", 0.8186, 0.985, 0.782], ["O", 0.0049, 0.365, 0.5503], ["Tb", 0.6443, 0.6353, 0.7966], ["Zr", 0.011, 0.3062, 0.6112], ["Tb", 0.3345, 0.8343, 0.6496], ["Zr", 0.5228, 0.9863, 0.8305], ["Tb", 0.8156, 0.8602, 0.837], ["O", 0.7301, 0.6906, 0.8654], ["O", 0.3498, 0.0685, 0.9542], ["O", 0.9309, 0.3406, 0.4657], ["Zr", 0.0212, 0.0397, 0.6586], ["O", 0.6009, 0.0863, 0.7121], ["O", 0.1359, 0.0197, 0.7963], ["Tb", 0.9558, 0.1015, 0.7608], ["Tb", 0.6902, 0.9126, 0.7392], ["O", 0.2849, 0.3046, 0.8883], ["Tb", 0.7054, 0.2757, 0.5578], ["O", 0.6428, 0.9131, 0.8688], ["O", 0.7219, 0.4651, 0.7977], ["O", 0.3203, 0.8602, 0.7227], ["O", 0.5692, 0.3331, 0.7537], ["Tb", 0.2153, 0.1887, 0.8302], ["Zr", 0.2501, 0.0072, 0.742], ["Tb", 0.851, 0.9886, 0.5554], ["O", 0.6864, 0.4715, 0.576], ["O", 0.6105, 0.6611, 0.962], ["O", 0.4064, 0.8611, 0.8559], ["O", 0.6699, 0.1042, 0.5902], ["Zr", 0.1122, 0.6088, 0.8252], ["O", 0.8866, 0.9595, 0.6249], ["O", 0.8084, 0.2993, 0.8662], ["O", 0.251, 0.4275, 0.6942], ["Zr", 0.4324, 0.2362, 0.9163], ["O", 0.99, 0.7393, 0.8491], ["Tb", 0.7763, 0.2956, 0.9341], ["O", 0.8351, 0.678, 0.4987], ["O", 0.4349, 0.0907, 0.8775], ["O", 0.0391, 0.2354, 0.8658], ["Zr", 0.7406, 0.3771, 0.7389], ["O", 0.7907, 0.7492, 0.7765], ["Tb", 0.0256, 0.7225, 0.5143], ["O", 0.8284, 0.2816, 0.611], ["O", 0.9568, 0.9721, 0.8635], ["Zr", 0.6463, 0.7355, 0.6422], ["Tb", 0.1691, 0.4793, 0.5428], ["Tb", 0.0012, 0.0984, 0.9146], ["O", 0.5144, 0.3449, 0.8737], ["O", 0.0252, 0.6817, 0.9484], ["O", 0.8195, 0.1799, 0.5088], ["O", 0.0107, 0.8724, 0.558], ["O", 0.0129, 0.1332, 0.5705], ["O", 0.3913, 0.3736, 0.4742], ["Tb", 0.9106, 0.6618, 0.731], ["Zr", 0.0167, 0.2233, 0.5123], ["O", 0.306, 0.142, 0.5841], ["Zr", 0.5008, 0.4862, 0.5911], ["O", 0.2236, 0.5795, 0.8784], ["O", 0.9108, 0.8841, 0.4762], ["O", 0.5301, 0.8736, 0.6405], ["O", 0.4846, 0.6251, 0.8411], ["Tb", 0.1817, 0.9873, 0.5654], ["O", 0.8834, 0.1112, 0.6948], ["O", 0.586, 0.2343, 0.9538], ["O", 0.543, 0.598, 0.5006], ["O", 0.217, 0.7351, 0.5022], ["O", 0.147, 0.4117, 0.8307], ["O", 0.4392, 0.3906, 0.6396], ["O", 0.3404, 0.3059, 0.7899], ["O", 0.2758, 0.5637, 0.788], ["O", 0.9768, 0.2967, 0.948], ["Tb", 0.6512, 0.3029, 0.8278], ["O", 0.5546, 0.857, 0.7849], ["O", 0.8808, 0.8771, 0.9669], ["O", 0.974, 0.495, 0.8666], ["O", 0.4966, 0.0688, 0.5118], ["O", 0.537, 0.6796, 0.5834], ["O", 0.333, 0.142, 0.7075], ["O", 0.3758, 0.0554, 0.7865], ["Tb", 0.9694, 0.7701, 0.6188], ["O", 0.0727, 0.547, 0.4883], ["Tb", 0.8826, 0.6264, 0.9026], ["Tb", 0.218, 0.6783, 0.9381], ["Tb", 0.4324, 0.5255, 0.6951], ["Zr", 0.1095, 0.8948, 0.8466], ["O", 0.083, 0.0028, 0.716], ["O", 0.1893, 0.8378, 0.9022], ["Tb", 0.5408, 0.9642, 0.574], ["Zr", 0.3301, 0.951, 0.9067], ["O", 0.407, 0.7946, 0.9441], ["O", 0.0867, 0.0621, 0.4932], ["O", 0.1495, 0.926, 0.6316], ["O", 0.1032, 0.194, 0.6508], ["O", 0.975, 0.4482, 0.6467], ["O", 0.6938, 0.867, 0.5527], ["O", 0.3249, 0.6489, 0.6568], ["Tb", 0.6972, 0.6562, 0.5434], ["Tb", 0.1198, 0.3986, 0.9058], ["O", 0.0721, 0.254, 0.7795], ["Tb", 0.3604, 0.4576, 0.8419], ["O", 0.3837, 0.3384, 0.975], ["O", 0.1871, 0.7715, 0.8071], ["O", 0.5924, 0.569, 0.6539]]}, "structure_after_r2scan": {"lattice_angstrom": [[11.336, 0.0, 0.0], [0.0, 11.336, 0.0], [0.0, 0.0, 31.376]], "sites_fractional": [["Ga", 0.0002, 0.9814, 0.4496], ["Ga", 0.2504, 0.2943, 0.4483], ["Ga", 0.9815, 0.4755, 0.4447], ["Ga", 0.2662, 0.7722, 0.4499], ["Ga", 0.4703, 0.9812, 0.4613], ["Ga", 0.7833, 0.246, 0.4516], ["Ga", 0.4786, 0.488, 0.4596], ["Ga", 0.7886, 0.7687, 0.4515], ["As", 0.1229, 0.382, 0.3983], ["As", 0.3655, 0.1249, 0.4128], ["As", 0.1307, 0.8735, 0.4034], ["As", 0.3745, 0.6206, 0.4086], ["As", 0.6281, 0.3714, 0.4154], ["As", 0.8807, 0.1127, 0.4038], ["As", 0.6258, 0.8785, 0.4147], ["As", 0.8734, 0.6226, 0.403], ["Ga", 0.9986, 0.2452, 0.3595], ["Ga", 0.2533, 0.0052, 0.3611], ["Ga", 0.0012, 0.7466, 0.36], ["Ga", 0.2556, 0.507, 0.3591], ["Ga", 0.5004, 0.2473, 0.366], ["Ga", 0.7438, 0.9937, 0.3622], ["Ga", 0.503, 0.7502, 0.365], ["Ga", 0.7437, 0.4949, 0.3623], ["As", 0.125, 0.125, 0.3161], ["As", 0.375, 0.375, 0.3161], ["As", 0.125, 0.625, 0.3161], ["As", 0.375, 0.875, 0.3161], ["As", 0.625, 0.125, 0.3161], ["As", 0.875, 0.375, 0.3161], ["As", 0.625, 0.625, 0.3161], ["As", 0.875, 0.875, 0.3161], ["Ga", 0.0, 0.0, 0.271], ["Ga", 0.25, 0.25, 0.271], ["Ga", 0.0, 0.5, 0.271], ["Ga", 0.25, 0.75, 0.271], ["Ga", 0.5, 0.0, 0.271], ["Ga", 0.75, 0.25, 0.271], ["Ga", 0.5, 0.5, 0.271], ["Ga", 0.75, 0.75, 0.271], ["As", 0.125, 0.375, 0.2258], ["As", 0.375, 0.125, 0.2258], ["As", 0.125, 0.875, 0.2258], ["As", 0.375, 0.625, 0.2258], ["As", 0.625, 0.375, 0.2258], ["As", 0.875, 0.125, 0.2258], ["As", 0.625, 0.875, 0.2258], ["As", 0.875, 0.625, 0.2258], ["Ga", 0.0, 0.25, 0.1807], ["Ga", 0.25, 0.0, 0.1807], ["Ga", 0.0, 0.75, 0.1807], ["Ga", 0.25, 0.5, 0.1807], ["Ga", 0.5, 0.25, 0.1807], ["Ga", 0.75, 0.0, 0.1807], ["Ga", 0.5, 0.75, 0.1807], ["Ga", 0.75, 0.5, 0.1807], ["As", 0.125, 0.125, 0.1355], ["As", 0.375, 0.375, 0.1355], ["As", 0.125, 0.625, 0.1355], ["As", 0.375, 0.875, 0.1355], ["As", 0.625, 0.125, 0.1355], ["As", 0.875, 0.375, 0.1355], ["As", 0.625, 0.625, 0.1355], ["As", 0.875, 0.875, 0.1355], ["Ga", 0.003, 0.9969, 0.089], ["Ga", 0.2486, 0.2507, 0.0944], ["Ga", 0.9915, 0.5077, 0.0889], ["Ga", 0.2476, 0.7501, 0.0878], ["Ga", 0.5028, 0.9973, 0.0895], ["Ga", 0.7484, 0.2544, 0.0904], ["Ga", 0.498, 0.504, 0.0904], ["Ga", 0.7411, 0.7591, 0.0877], ["As", 0.12, 0.3677, 0.0503], ["As", 0.3785, 0.1341, 0.0508], ["As", 0.131, 0.877, 0.0388], ["As", 0.3682, 0.6163, 0.0417], ["As", 0.6321, 0.394, 0.0439], ["As", 0.871, 0.1246, 0.0475], ["As", 0.6205, 0.8862, 0.0361], ["As", 0.8619, 0.6368, 0.0415], ["Ga", 0.0102, 0.236, 0.0041], ["Ga", 0.2344, 0.0503, 0.0029], ["Ga", 0.971, 0.7748, 0.9952], ["Ga", 0.2714, 0.4421, 0.0044], ["Ga", 0.4974, 0.2674, 0.007], ["Ga", 0.7828, 0.9987, 0.992], ["Ga", 0.4879, 0.7468, 0.9955], ["Ga", 0.7051, 0.5543, 0.9927], ["O", 0.102, 0.1174, 0.9787], ["O", 0.7714, 0.4866, 0.946], ["O", 0.4923, 0.3138, 0.5596], ["O", 0.9976, 0.5243, 0.7756], ["O", 0.7728, 0.5119, 0.7137], ["O", 0.3268, 0.5264, 0.5611], ["O", 0.1678, 0.0324, 0.8825], ["Tb", 0.3706, 0.705, 0.5358], ["Tb", 0.7562, 0.4576, 0.6427], ["O", 0.8155, 0.2601, 0.7801], ["Tb", 0.5338, 0.7318, 0.8937], ["O", 0.1796, 0.4868, 0.9608], ["Tb", 0.6982, 0.1327, 0.6604], ["O", 0.3249, 0.8632, 0.578], ["O", 0.0576, 0.6228, 0.5815], ["O", 0.678, 0.3114, 0.6822], ["Tb", 0.161, 0.3904, 0.7604], ["O", 0.7244, 0.7762, 0.6906], ["O", 0.7952, 0.1005, 0.9466], ["Zr", 0.4521, 0.1661, 0.7526], ["Tb", 0.3514, 0.7266, 0.7888], ["Tb", 0.2656, 0.2487, 0.6472], ["Tb", 0.3625, 0.2119, 0.5293], ["Tb", 0.125, 0.5383, 0.6496], ["O", 0.5624, 0.1211, 0.8036], ["O", 0.1729, 0.2776, 0.5028], ["O", 0.7683, 0.6624, 0.6111], ["Zr", 0.9345, 0.3337, 0.8286], ["O", 0.3938, 0.845, 0.4776], ["O", 0.4757, 0.6176, 0.7494], ["O", 0.1547, 0.3726, 0.6081], ["O", 0.007, 0.677, 0.6784], ["O", 0.7882, 0.9759, 0.7844], ["O", 0.9803, 0.3535, 0.5513], ["Tb", 0.6193, 0.6254, 0.798], ["Zr", 0.984, 0.2931, 0.6121], ["Tb", 0.3084, 0.8244, 0.652], ["Zr", 0.4963, 0.9747, 0.8322], ["Tb", 0.7905, 0.8512, 0.8387], ["O", 0.707, 0.6808, 0.867], ["O", 0.3345, 0.0626, 0.9559], ["O", 0.9164, 0.3348, 0.4658], ["Zr", 0.9949, 0.0261, 0.6612], ["O", 0.5704, 0.076, 0.714], ["O", 0.1078, 0.0075, 0.7991], ["Tb", 0.9288, 0.0888, 0.7635], ["Tb", 0.6627, 0.9015, 0.7403], ["O", 0.2623, 0.2936, 0.8917], ["Tb", 0.6812, 0.2638, 0.5581], ["O", 0.6178, 0.9035, 0.8708], ["O", 0.6938, 0.453, 0.7998], ["O", 0.2943, 0.8489, 0.7255], ["O", 0.5426, 0.3208, 0.7556], ["Tb", 0.1894, 0.1773, 0.8332], ["Zr", 0.2223, 0.9945, 0.7449], ["Tb", 0.8272, 0.9808, 0.5577], ["O", 0.6615, 0.4591, 0.5771], ["O", 0.5986, 0.6579, 0.9647], ["O", 0.3819, 0.8495, 0.8588], ["O", 0.6495, 0.0909, 0.5909], ["Zr", 0.0881, 0.5953, 0.8274], ["O", 0.8611, 0.9483, 0.627], ["O", 0.7861, 0.2909, 0.8686], ["O", 0.2258, 0.4138, 0.695], ["Zr", 0.4109, 0.2255, 0.9188], ["O", 0.966, 0.7276, 0.8509], ["Tb", 0.7559, 0.29, 0.9367], ["O", 0.8124, 0.6711, 0.4981], ["O", 0.4117, 0.0804, 0.8792], ["O", 0.0148, 0.2225, 0.8696], ["Zr", 0.7151, 0.3649, 0.7416], ["O", 0.7664, 0.7409, 0.7777], ["Tb", 0.0044, 0.7158, 0.5143], ["O", 0.8009, 0.2706, 0.613], ["O", 0.9332, 0.9598, 0.867], ["Zr", 0.6199, 0.7234, 0.6432], ["Tb", 0.1456, 0.4666, 0.5442], ["Tb", 0.9787, 0.0818, 0.9201], ["O", 0.4907, 0.3335, 0.8754], ["O", 0.0077, 0.6778, 0.9498], ["O", 0.7995, 0.1731, 0.5081], ["O", 0.9845, 0.8621, 0.5599], ["O", 0.9851, 0.1242, 0.571], ["O", 0.3759, 0.3673, 0.4757], ["Tb", 0.8873, 0.6494, 0.7334], ["Zr", 0.9954, 0.2136, 0.5126], ["O", 0.2805, 0.1303, 0.5853], ["Zr", 0.4767, 0.475, 0.5924], ["O", 0.2002, 0.5681, 0.8807], ["O", 0.8992, 0.8741, 0.4747], ["O", 0.5053, 0.8633, 0.6429], ["O", 0.4596, 0.6149, 0.843], ["Tb", 0.1573, 0.9739, 0.5663], ["O", 0.8552, 0.0964, 0.6974], ["O", 0.5671, 0.2274, 0.955], ["O", 0.521, 0.5865, 0.5031], ["O", 0.1956, 0.7404, 0.502], ["O", 0.1255, 0.3974, 0.8336], ["O", 0.4133, 0.3789, 0.6404], ["O", 0.3154, 0.2923, 0.7914], ["O", 0.249, 0.5505, 0.79], ["O", 0.9565, 0.2891, 0.9517], ["Tb", 0.6282, 0.2893, 0.8298], ["O", 0.5303, 0.8436, 0.7875], ["O", 0.8935, 0.8972, 0.9699], ["O", 0.9524, 0.4847, 0.8688], ["O", 0.479, 0.0598, 0.5134], ["O", 0.5138, 0.6704, 0.585], ["O", 0.3026, 0.1307, 0.7106], ["O", 0.3484, 0.041, 0.7894], ["Tb", 0.9419, 0.7575, 0.6202], ["O", 0.0566, 0.5402, 0.4891], ["Tb", 0.8626, 0.619, 0.9041], ["Tb", 0.2019, 0.6686, 0.9403], ["Tb", 0.4069, 0.5122, 0.6968], ["Zr", 0.0855, 0.8825, 0.8494], ["O", 0.0554, 0.9872, 0.7185], ["O", 0.1676, 0.8281, 0.9049], ["Tb", 0.5181, 0.9511, 0.5755], ["Zr", 0.3082, 0.9425, 0.9091], ["O", 0.3887, 0.7878, 0.9475], ["O", 0.0708, 0.0515, 0.4963], ["O", 0.1224, 0.9138, 0.6334], ["O", 0.0738, 0.1813, 0.6526], ["O", 0.9498, 0.4348, 0.6481], ["O", 0.6716, 0.8533, 0.5555], ["O", 0.3002, 0.6381, 0.6593], ["Tb", 0.6762, 0.6437, 0.5444], ["Tb", 0.0974, 0.3878, 0.9091], ["O", 0.0462, 0.2417, 0.7828], ["Tb", 0.3363, 0.4448, 0.8437], ["O", 0.3712, 0.3365, 0.9771], ["O", 0.1612, 0.7592, 0.8095], ["O", 0.5661, 0.5569, 0.6552]]}, "definitions": "The barrier for holes is the channel's valence edge less the insulator's, and that for electrons is the insulator's conduction edge less the channel's. By our own rule, the glass's valence edge passes over one filled level for every 20 anions, which in oxides usually puts it 0.2 to 0.7 eV under the highest, and with nitrogen can put it further. Its conduction edge passes over up to as many empty levels that are spread over fewer than ten atoms.", "run_times": ["r²SCAN and HSE06 on the channel's crystal in our DFT code (8 atoms): 46 s on 16 vCPUs (Intel Xeon).", "melt, quench and vibrations of the glass with PET-MAD, 6 runs (98 atoms): 1,712 to 2,643 s each on 4 vCPUs (AMD EPYC).", "r²SCAN relaxation of the glass in our DFT code, 6 runs (98 atoms): 150 to 511 s each on 16 vCPUs (AMD EPYC, Intel Xeon).", "levels of the glass in our DFT code, once with HSE06 and twice with dielectric-dependent PBE0, 6 runs (98 atoms): 192 to 451 s each on 16 vCPUs (AMD EPYC, Intel Xeon).", "melt and quench of the insulator on the channel with PET-MAD, 10 runs (222 atoms): 500 to 1,130 s each on 16 vCPUs (AMD EPYC, Intel Xeon).", "r²SCAN relaxation of the stack in our DFT code, 10 runs (222 atoms): 287 to 617 s each on 16 vCPUs (AMD EPYC, Intel Xeon)."]}